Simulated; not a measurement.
{"formula": "Hf2PdSb3", "space_group": "P-4m2", "property": "relaxed structure and formation energy", "method": {"name": "r²SCAN", "program": "dft", "known_error": "On compounds other than oxides and halides in our tests, it missed measured formation enthalpies by 0.06 eV per atom and volumes by 1.6% on average. Its competing phases and elements may have used one too. Put on one zero, their energies agreed within 0.13 meV per atom in nine of ten, but about one magnetic run in fifty ended in another state."}, "notes": ["A learned potential took the relaxation's first steps, and DFT finished it. No distortion of lower symmetry was looked for, except any that an order of spins or orbitals brings, so the crystal may be unstable against one.", "The values with spin–orbit coupling rest on a further run, with no atom moved. All the others leave it out.", "The hull is built from a list of measured and predicted phases of these elements, in the same method. Most of those were relaxed by a learned potential and then loosely by DFT, which in a few left the potential's cell as it was.", "In our tests the cohesive energies of 22 transition metals missed by 0.4 eV per atom on average, and a compound carries its elements' errors in proportion.", "The states at the Fermi level are averaged over about 0.1 eV.", "A label such as Sb1 counts that element's sites, in the structure's order.", "Our list of phases has no other structure of this formula, so none was compared."], "values": {"formation_energy_eV_per_atom": -0.537, "energy_above_hull_meV_per_atom": 91, "cohesive_energy_eV_per_atom": 4.61, "band_gap_eV": 0.0, "states_at_fermi_level_per_eV_per_atom": 0.45, "unenhanced_sommerfeld_coefficient_mJ_per_K2_per_mol_of_atoms": 1.07, "density_g_per_cm3": 10.38, "volume_Å3_per_atom": 22.1, "magnetic_order": "none", "formation_energy_with_spin_orbit_eV_per_atom": -0.536, "band_gap_with_spin_orbit_eV": 0.0, "states_at_fermi_level_with_spin_orbit_per_eV_per_atom": 0.42, "dimensions_of_bonding": 3, "is_polar": false, "nearest_neighbours_Å": {"Pd–Sb": 2.78, "Hf–Sb": 2.96}, "neighbours": {"Hf": "7 Sb (4 at 2.96, 2 at 2.99 and 1 at 3.07 Å) and 2 Pd at 2.99 Å", "Pd": "4 Sb at 2.78 Å and 4 Hf at 2.99 Å", "Sb1": "4 Pd at 2.78 Å and 4 Hf at 2.99 Å", "Sb2": "5 Hf (4 at 2.96 and 1 at 3.07 Å) and 4 Sb at 3.47 Å"}, "shortest_distances_of_other_pairs_Å": {"Hf–Hf": 3.93, "Pd–Pd": 3.93}, "lowest_mixture_of_other_formulas": [{"formula": "Hf3Pd4Sb4", "space_group": "I-42m", "share_of_atoms": 0.458, "formation_energy_eV_per_atom": -0.753, "structure_is_from": "OQMD"}, {"formula": "Hf5Sb9", "space_group": "P4/n", "share_of_atoms": 0.438, "formation_energy_eV_per_atom": -0.498, "structure_is_from": "the Materials Project"}, {"formula": "HfSb", "space_group": "Cmcm", "share_of_atoms": 0.104, "formation_energy_eV_per_atom": -0.624, "structure_is_from": "the Materials Project"}], "energy_above_that_mixture_meV_per_atom": 91}, "structure": {"cell": {"a": 3.934, "c": 8.568}, "sites": [["Hf", "2g", 0, 0.5, 0.2622], ["Pd", "1a", 0, 0, 0], ["Sb", "1b", 0.5, 0.5, 0], ["Sb", "2g", 0, 0.5, 0.6209]], "relaxed_in": "r²SCAN", "before_relaxation": {"source": "a calculated one from the Materials Project", "space_group": "P-4m2", "cell": {"a": 3.948, "c": 8.615}, "sites": [["Hf", "2g", 0, 0.5, 0.2608], ["Pd", "1a", 0, 0, 0], ["Sb", "1b", 0.5, 0.5, 0], ["Sb", "2g", 0, 0.5, 0.6177]]}}, "notes_on_the_results": {"notes": ["The formation energy is relative to hcp Hf, fcc Pd (ferromagnetic in r²SCAN, unlike the real metal; the moments lower it by about 10 meV per atom) and rhombohedral Sb.", "The relaxed crystal is itself among the listed phases, one from the Materials Project, and the Materials Project or the COD lists a sample in its space group.", "No lower state came from starting with parallel or opposed spins."]}, "run_times": {"relaxation_and_ground_state": ["r²SCAN single point, 10 runs: from 9 s (6 atoms, 256 k-points, light settings) to 50 s (12 atoms, 128 k-points, spin-polarised, light settings) on 4 vCPUs (AMD EPYC), summing to 3.6 min.", "r²SCAN single point (12 atoms, 128 k-points, spin-polarised, light settings): 18 s on 16 vCPUs (AMD EPYC).", "r²SCAN relaxation (6 atoms, 294 k-points, 4 steps): 18 s on 4 vCPUs (AMD EPYC).", "r²SCAN single point with band energies (6 atoms, 384 k-points, bands at 164 k-points): 26 s on 4 vCPUs (AMD EPYC).", "r²SCAN single point with density of states (6 atoms, 128 k-points, 1,024-point k-mesh for the density of states): 19 s on 4 vCPUs (AMD EPYC).", "r²SCAN+SOC single point with density of states (6 atoms, 128 k-points, 1,024-point k-mesh for the density of states): 20 s on 16 vCPUs (AMD EPYC).", "Together these used 29 vCPU-minutes."]}}